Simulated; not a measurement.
{"formula": "Ca6Au2Sn7", "space_group": "C2/m", "property": "relaxed structure and formation energy", "method": {"name": "r²SCAN", "program": "dft", "known_error": "On alloys and other crystals with few anions or none in our tests, it missed measured formation enthalpies by 0.05 eV per atom and volumes by 1.5% on average. Its competing phases and elements may have used any of our builds. Put on one zero, their energies agreed within 0.13 meV per atom in nine of ten, but about one magnetic run in fifty ended in another state."}, "notes": ["A learned potential took the relaxation's first steps, and DFT finished it. No distortion of lower symmetry was looked for, except any that an order of spins or orbitals brings, so the crystal may be unstable against one.", "The values with spin–orbit coupling rest on a further run, with no atom moved. All the others leave it out.", "The hull is built from a list of measured and predicted phases of these elements, in the same method. Most of those were relaxed by a learned potential and then loosely by DFT, which in a few left the potential's cell as it was.", "In our tests the cohesive energies of 22 transition metals missed by 0.4 eV per atom on average, and a compound carries its elements' errors in proportion.", "The states at the Fermi level are averaged over about 0.1 eV.", "A label such as Ca1 counts that element's sites, in the structure's order.", "The formation energy is relative to fcc Ca, fcc Au and grey Sn.", "Our list of phases has no other structure of this formula, so none was compared.", "r²SCAN puts grey tin, the reference for Sn, about 0.1 eV per atom too far below white tin, the metal (against the real difference in Mehl et al., arXiv:2010.07168). So a metal's formation energy can be about 0.1 eV too high for each Sn atom, as our fit to measured intermetallics also finds, with a wide scatter. That changes its energy above the hull only where elemental Sn is a competing phase."], "structure": {"cell": {"a": 14.525, "b": 4.599, "c": 12.551, "beta": 94.37}, "sites": [["Ca", "4i", 0.1968, 0, 0.7926], ["Ca", "4i", 0.3663, 0, 0.4952], ["Ca", "4i", 0.4587, 0, 0.7966], ["Au", "4i", 0.1759, 0, 0.1174], ["Sn", "2a", 0, 0, 0], ["Sn", "4i", 0.01, 0, 0.6176], ["Sn", "4i", 0.1823, 0, 0.3353], ["Sn", "4i", 0.3484, 0, 0.0235]], "relaxed_in": "r²SCAN", "before_relaxation": {"source": "a guess, made by putting other elements into another crystal's structure, and relaxing or resizing it with learned potentials", "space_group": "C2/m", "cell": {"a": 14.517, "b": 4.647, "c": 12.424, "beta": 93.96}, "sites": [["Ca", "4i", 0.1985, 0, 0.7898], ["Ca", "4i", 0.3674, 0, 0.4949], ["Ca", "4i", 0.4595, 0, 0.7951], ["Au", "4i", 0.1736, 0, 0.1144], ["Sn", "2a", 0, 0, 0], ["Sn", "4i", 0.0114, 0, 0.6178], ["Sn", "4i", 0.1822, 0, 0.3358], ["Sn", "4i", 0.349, 0, 0.0254]]}}, "values": {"formation_energy_eV_per_atom": -0.696, "energy_above_hull_meV_per_atom": 35, "cohesive_energy_eV_per_atom": 3.51, "band_gap_eV": 0.0, "states_at_fermi_level_per_eV_per_atom": 0.27, "unenhanced_sommerfeld_coefficient_mJ_per_K2_per_mol_of_atoms": 0.64, "density_g_per_cm3": 5.82, "volume_Å3_per_atom": 27.87, "magnetic_order": "none", "formation_energy_with_spin_orbit_eV_per_atom": -0.702, "band_gap_with_spin_orbit_eV": 0.0, "states_at_fermi_level_with_spin_orbit_per_eV_per_atom": 0.27, "dimensions_of_bonding": 3, "is_polar": false, "nearest_neighbours_Å": {"Au–Sn": 2.73, "Sn–Sn": 2.9, "Ca–Au": 3.11, "Ca–Sn": 3.22}, "neighbours": {"Ca1": "2 Au at 3.11 Å, 6 Sn (3 at 3.36, 2 at 3.37 and 1 at 3.50 Å) and 3 Ca (1 at 3.80 and 2 at 4.16 Å) [1 more Sn at 4.01 Å]", "Ca2": "7 Sn at 3.22 to 3.39 Å and 2 Ca at 3.88 and 3.92 Å", "Ca3": "2 Au at 3.26 Å, 8 Sn at 3.34 to 3.46 Å and 4 Ca (1 at 3.80, 1 at 3.92 and 2 at 4.16 Å)", "Au": "5 Sn (1 at 2.73, 2 at 2.85 and 2 at 2.91 Å) and 4 Ca (2 at 3.11 and 2 at 3.26 Å)", "Sn1": "2 Au at 2.85 Å (180° apart), 4 Sn at 3.21 Å and 4 Ca at 3.45 Å [2 more Ca at 4.01 Å]", "Sn2": "2 Sn at 2.90 and 2.95 Å (100° apart) and 7 Ca at 3.30 to 3.39 Å", "Sn3": "1 Au at 2.73 Å, 1 Sn at 2.90 Å and 7 Ca at 3.22 to 3.42 Å", "Sn4": "3 Au (1 at 2.85 and 2 at 2.91 Å), 2 Sn at 3.21 Å and 5 Ca at 3.36 to 3.50 Å"}, "lowest_mixture_of_other_formulas": [{"formula": "Ca3AuSn3", "space_group": "C2/m", "share_of_atoms": 0.7, "formation_energy_eV_per_atom": -0.772, "structure_is_from": "Alexandria"}, {"formula": "CaSn2", "space_group": "R-3m", "share_of_atoms": 0.2, "formation_energy_eV_per_atom": -0.548, "structure_is_by_analogy": true}, {"formula": "CaAuSn", "space_group": "Pnma", "share_of_atoms": 0.1, "formation_energy_eV_per_atom": -0.802, "structure_is_from": "the Materials Project"}], "energy_above_that_mixture_meV_per_atom": 35}, "notes_on_the_results": {"notes": ["The relaxed crystal is itself among the listed phases, one built by analogy.", "No moments survive from a start with parallel spins.", "Its electrons could fill whole bands, but these overlap the next by at least 1.26 eV."]}, "run_times": {"relaxation_and_ground_state": ["The learned potential PET-MAD, first guess at the structure, which DFT may not use (15 atoms): 12 s on 4 vCPUs (AMD EPYC).", "r²SCAN single point, 2 runs (15 atoms): 13 s (80 k-points, light settings) and 20 s (24 k-points, spin-polarised) on 4 vCPUs (AMD EPYC).", "r²SCAN single point, 2 runs (15 atoms): 17 s (80 k-points, spin-polarised, light settings) and 18 s (225 k-points) on 16 vCPUs (AMD EPYC).", "r²SCAN relaxation (15 atoms, 96 k-points, 5 steps): 19 s on 16 vCPUs (AMD EPYC).", "r²SCAN single point with band energies (15 atoms, 108 k-points, bands at 178 k-points): 41 s on 16 vCPUs (AMD EPYC).", "r²SCAN single point with density of states (15 atoms, 60 k-points, 480-point k-mesh for the density of states): 35 s on 16 vCPUs (AMD EPYC).", "r²SCAN+SOC single point with density of states (15 atoms, 60 k-points, 480-point k-mesh for the density of states): 1.9 min on 16 vCPUs (AMD EPYC).", "Together these used 69 vCPU-minutes."]}}